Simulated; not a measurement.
{"formula": "Rb2Al2O(OH)6", "space_group": "Aea2", "property": "effective masses", "method": {"name": "r²SCAN without spin–orbit coupling or phonons, as the bare bands' conductivity masses, averaged over each edge's carriers at 300 K", "program": "The DFT code and BoltzTraP2 26.3.1", "known_error": "We have no test on bands as narrow as its holes', whose masses depend strongly on the functional, and whose real carriers often hop as small polarons, while in our tests the electrons' masses of 12 semiconductors were 8% off HSE06's."}, "notes": ["A carrier's mass is the harmonic mean over directions.", "The distance to the next band is the least at one k-point, among the states within 0.1 eV of the edge.", "A density-of-states mass gives the effective density of states at 300 K, and can lie under the conductivity mass where a band isn't parabolic.", "The remaining notes are on the crystal's structure and ground state.", "The gap in r²SCAN is typically 20 to 30% too narrow, by our tests."], "values": {"electron_mass_mₑ": 0.47, "electron_masses_by_direction_mₑ": {"along b": 0.46, "along a": 0.47, "along c": 0.47}, "electron_density_of_states_mass_mₑ": 0.46, "effective_density_of_conduction_states_at_300_K_per_cm3": 7.8e+18, "conduction_bottom_at": "Γ", "distance_to_the_next_conduction_band_eV": 1.48, "hole_mass_mₑ": 9.3, "hole_masses_by_direction_mₑ": {"along c": 6.0, "along b": 9.2, "along a": 20}, "hole_density_of_states_mass_mₑ": 7.1, "effective_density_of_valence_states_at_300_K_per_cm3": 4.7e+20, "valence_top_at": "Γ", "distance_to_the_next_valence_band_eV": 0.0}, "structure": {"cell": {"a": 10.306, "b": 7.663, "c": 10.237}, "sites": [["Rb", "8b", 0.2016, 0.0274, 0], ["Al", "8b", -0.0003, 0.2914, 0.2349], ["O", "4a", 0, 0, 0.7972], ["O", "8b", 0.0517, 0.2249, 0.5708], ["O", "8b", 0.1153, 0.3324, 0.8263], ["O", "8b", 0.1496, 0.1817, 0.251], ["H", "8b", -0.0002, 0.3195, 0.9993], ["H", "8b", 0.123, 0.4552, 0.8008], ["H", "8b", 0.2294, 0.2431, 0.274]], "relaxed_in": "r²SCAN", "starting_structure": "a calculated one from the Open Quantum Materials Database"}, "ground_state": {"method": "r²SCAN", "program": "dft", "energy_above_hull_meV_per_atom": 0, "magnetic_order": "none"}, "run_times": {"this_property": ["r²SCAN single point with band energies, 5 runs (34 atoms, 32 k-points): from 27 s (bands at 32 k-points) to 2.1 min (bands at 320 k-points) on 16 vCPUs (Intel Xeon), summing to 5.0 min.", "BoltzTraP2, band interpolation and Boltzmann transport (34 atoms, 9 bands, 249 irreducible k-points): 4 s on 4 vCPUs (Intel Xeon).", "Together these used 80 vCPU-minutes."]}}